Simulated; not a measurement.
{"formula": "Ta4C2PS", "space_group": "P-6m2", "property": "relaxed structure and formation energy", "method": {"name": "r²SCAN", "program": "dft", "known_error": "On compounds other than oxides and halides in our tests, it missed measured formation enthalpies by 0.06 eV per atom and volumes by 1.6% on average. Its competing phases and elements may have used any of our builds. Put on one zero, their energies agreed within 0.13 meV per atom in nine of ten, but about one magnetic run in fifty ended in another state."}, "notes": ["A learned potential took the relaxation's first steps, and DFT finished it. No distortion of lower symmetry was looked for, except any that an order of spins or orbitals brings, so the crystal may be unstable against one.", "The values with spin–orbit coupling rest on a further run, with no atom moved. All the others leave it out.", "The hull is built from a list of measured and predicted phases of these elements, in the same method. Most of those were relaxed by a learned potential and then loosely by DFT, which in a few left the potential's cell as it was.", "In our tests the cohesive energies of 22 transition metals missed by 0.4 eV per atom on average, and a compound carries its elements' errors in proportion.", "The states at the Fermi level are averaged over about 0.1 eV.", "A label such as Ta1 counts that element's sites, in the structure's order.", "Our list of phases has no other structure of this formula, so none was compared."], "structure": {"cell": {"a": 3.306, "c": 11.464}, "sites": [["Ta", "2g", 0, 0, 0.3429], ["Ta", "2h", "1/3", "2/3", 0.1499], ["C", "2i", "2/3", "1/3", 0.2502], ["P", "1a", 0, 0, 0], ["S", "1d", "1/3", "2/3", 0.5]], "relaxed_in": "r²SCAN", "before_relaxation": {"source": "a calculated one from the Open Quantum Materials Database", "space_group": "P-6m2", "cell": {"a": 3.297, "c": 11.617}, "sites": [["Ta", "2g", 0, 0, 0.3439], ["Ta", "2h", "1/3", "2/3", 0.1495], ["C", "2i", "2/3", "1/3", 0.2497], ["P", "1a", 0, 0, 0], ["S", "1d", "1/3", "2/3", 0.5]]}}, "values": {"formation_energy_eV_per_atom": -0.817, "energy_above_hull_meV_per_atom": 89, "cohesive_energy_eV_per_atom": 7.49, "band_gap_eV": 0.0, "states_at_fermi_level_per_eV_per_atom": 0.32, "unenhanced_sommerfeld_coefficient_mJ_per_K2_per_mol_of_atoms": 0.74, "density_g_per_cm3": 12.41, "volume_Å3_per_atom": 13.57, "magnetic_order": "none", "formation_energy_with_spin_orbit_eV_per_atom": -0.812, "band_gap_with_spin_orbit_eV": 0.0, "states_at_fermi_level_with_spin_orbit_per_eV_per_atom": 0.31, "dimensions_of_bonding": 3, "is_polar": false, "nearest_neighbours_Å": {"Ta–C": 2.18, "Ta–P": 2.57, "Ta–S": 2.62}, "neighbours": {"Ta1": "3 C at 2.18 Å, 3 S at 2.62 Å and 10 Ta (3 at 2.92, 6 at 3.31 and 1 at 3.60 Å) [TaC₃S₃ octahedron, angles 78 to 98°]", "Ta2": "3 C at 2.23 Å, 3 P at 2.57 Å and 10 Ta (3 at 2.92, 6 at 3.31 and 1 at 3.44 Å) [TaC₃P₃ octahedron, angles 80 to 96°]", "C": "6 Ta (3 at 2.18 and 3 at 2.23 Å)", "P": "6 Ta at 2.57 Å", "S": "6 Ta at 2.62 Å"}, "lowest_mixture_of_other_formulas": [{"formula": "Ta4C3", "space_group": "R-3m", "share_of_atoms": 0.438, "formation_energy_eV_per_atom": -0.715, "structure_is_from": "our own calculations"}, {"formula": "Ta2CS2", "space_group": "P3m1", "share_of_atoms": 0.312, "formation_energy_eV_per_atom": -1.077, "structure_is_from": "our own calculations"}, {"formula": "TaP", "space_group": "I4_1md", "share_of_atoms": 0.25, "formation_energy_eV_per_atom": -1.028, "structure_is_from": "the Materials Project"}], "energy_above_that_mixture_meV_per_atom": 89}, "notes_on_the_results": {"notes": ["Through its 3 C and 3 S, Ta1 shares a face with 1 Ta, edges with 9 Ta, and corners with 9 Ta (Ta–C/S–Ta 137 to 178°). Through its 3 C and 3 P, Ta2 shares a face with 1 Ta, edges with 9 Ta, and corners with 9 Ta (Ta–C/P–Ta 136 to 178°).", "The formation energy is relative to bcc Ta, graphite, black P (measured enthalpies usually start from red P or else from white P, which lies higher) and orthorhombic S₈.", "No lower state came from starting with parallel or opposed spins."]}, "run_times": {"relaxation_and_ground_state": ["The learned potential PET-MAD, first guess at the structure, which DFT may not use (8 atoms): 14 s on 4 vCPUs (AMD EPYC).", "r²SCAN single point, 11 runs: from 11 s (8 atoms, 98 k-points, spin-polarised) to 30 s (16 atoms, 242 k-points, spin-polarised, light settings) on 4 vCPUs (Intel Xeon), summing to 2.9 min.", "r²SCAN single point, 2 runs (16 atoms, spin-polarised, light settings): 11 s (162 k-points) and 17 s (288 k-points) on 16 vCPUs (AMD EPYC).", "r²SCAN relaxation (8 atoms, 484 k-points, 6 steps): 22 s on 4 vCPUs (Intel Xeon).", "r²SCAN single point with band energies (8 atoms, 576 k-points, bands at 184 k-points): 36 s on 4 vCPUs (Intel Xeon).", "r²SCAN single point with density of states (8 atoms, 243 k-points, 1,944-point k-mesh for the density of states): 20 s on 4 vCPUs (Intel Xeon).", "r²SCAN+SOC single point with density of states (8 atoms, 243 k-points, 1,944-point k-mesh for the density of states): 20 s on 16 vCPUs (AMD EPYC).", "Together these used 30 vCPU-minutes."]}}